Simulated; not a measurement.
{"formula": "Ba2Pd4AuBi3", "space_group": "P-4m2", "property": "optical response and colour of a metal", "method": {"name": "r²SCAN+rVV10", "program": "dft", "known_error": "In our tests on 21 metals, its reflectance near 633 nm missed the measured one by 4 percentage points in the median, but by 19 to 28 in copper, TiN and AuAl₂, and in an earlier test by 38 in VN."}, "notes": ["The spectrum is that of independent particles, without local fields or spin–orbit coupling. The free electrons' damping isn't calculated, but taken as 0.1 eV. The transitions between bands are smeared by 0.1 eV, and their lifetimes, which would smooth peaks and dips, are left out.", "A reflectance is a flat surface's at normal incidence, and the colour is that of its mirror reflection in daylight. They and ε are means over polarisations. The film is free-standing and has that mean ε, and the sunlight is AM1.5G. The sphere is far smaller than the wavelength, and a value for a range is a mean over photon energy.", "The lowest plasmon is taken as the first energy at which ε₁ rises through zero with an ε₂ under 2, or under 5 if that zero is sharp. The strongest peak of energy loss can lie far higher. Over 8 eV ε₁ often grazes zero, so the plasmon can be many eV wide, and another zero could have counted. Its energy hasn't been tested against measurement."], "structure": {"cell": {"a": 4.838, "c": 10.685}, "sites": [["Ba", "2g", 0, 0.5, 0.254], ["Pd", "1a", 0, 0, 0], ["Pd", "1b", 0.5, 0.5, 0], ["Pd", "2g", 0, 0.5, 0.6202], ["Au", "1c", 0.5, 0.5, 0.5], ["Bi", "1d", 0, 0, 0.5], ["Bi", "2g", 0, 0.5, 0.8754]], "relaxed_in": "r²SCAN+rVV10", "starting_structure": "a calculated one from the Alexandria database"}, "values": {"unscreened_plasma_energy_of_free_electrons_eV": 3.88, "least_unscreened_plasma_energy_over_polarisations_eV": 2.55, "polarisation_of_plasmon_and_onset": "across c", "lowest_plasmon_eV": 10.75, "interband_onset_eV": null, "reflectance_percent": {"450 nm": 36, "550 nm": 45, "633 nm": 51, "650 nm": 50}, "permittivity_at_633_nm": {"ε1": -2.3, "ε2": 12}, "interband_ε2": {"0.5 eV": 56, "0.75 eV": 37, "1 eV": 21, "1.25 eV": 15, "1.5 eV": 13, "2 eV": 12, "3 eV": 8.0, "5 eV": 6.5}, "plasmonic_quality_−ε1/ε2_at_633_nm": 0.19, "colour_CIELAB": {"L*": 73, "a*": 3, "b*": 11, "C*": 11}, "sunlight_absorbed_by_an_opaque_piece_percent": 46, "daylight_through_a_10_nm_film_percent": 42, "width_of_hyperbolic_range_eV": 0.0, "absorption_of_a_small_sphere_in_water_um2_per_um3": {"400 to 700 nm": 24, "700 to 1350 nm": 9.0}, "mean_interband_ε2_from_800_to_2500_nm": 26}, "ground_state": {"method": "r²SCAN+rVV10", "program": "dft", "energy_above_hull_meV_per_atom": 28, "magnetic_order": "none"}, "notes_on_the_results": {"notes": ["The free electrons' plasma energy is 3.88 eV (4.4 across c and 2.6 along c). The plasmon is given for light polarised across c, where the crystal conducts best. That polarisation's ε₁ first rises through zero at 1.80 eV, but with an ε₂ of 12 that is too damped to count as a plasmon. The lowest zero that is sharp, or has little loss, is the plasmon at 10.75 eV.", "For light polarised across c, the ε₂ of the transitions between bands is already over 1 at 0.3 eV, the lowest energy that is looked at, so no onset is given. A clear window, in which it stays under 1 just above the plasmon, is looked for only where the plasmon lies under 5 eV.", "At 633 nm, by axis, ε is −0.08 + 12i across c and −6.8 + 12i along c. Depending on the polarisation, it reflects 46% across c and 60% along c, a contrast of 14 points.", "The absorption of a small sphere of it in water has no strong, clear peak between 0.5 and 5 eV, but rises to 61 μm² per μm³ by 5 eV. The sphere's plasmon needs ε₁ near −3.5 and a small ε₂.", "From 2.92 eV to 3.52 eV, ε₁ is negative for one polarisation and positive for another, and that is the widest of several such stretches. But to count as hyperbolic it has to be larger in size than ε₂ in both, and no such range is 0.05 eV wide. Within that stretch it comes nearest at 3.40 eV, where ε is −0.43 + 8.0i across c and 4.6 + 6.7i along c."]}, "run_times": {"this_property": ["r²SCAN+rVV10 single point with independent-particle optics (10 atoms, 256 k-points, 128-point k-mesh for the optics, 181 bands, k·p interpolation between the k-points): 2.9 min on 4 vCPUs (AMD EPYC)."]}}